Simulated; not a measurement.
{"formula": "Sn4SiTe6", "space_group": "Cc", "property": "relaxed structure and formation energy", "method": {"name": "r²SCAN+rVV10", "program": "dft"}, "notes": ["The values with spin–orbit coupling rest on a further run, with no atom moved. All the others leave it out.", "The hull is built from a list of measured and predicted phases of these elements, in the same method. Most of those were relaxed by a learned potential and then loosely by DFT, which in a few left the potential's cell as it was.", "A label such as Sn1 counts that element's sites, in the structure's order.", "The formation energy is relative to grey Sn, diamond Si and trigonal Te.", "Our list of phases has no other structure of this formula, so none was compared.", "Without spin–orbit coupling, a narrow gap in r²SCAN+rVV10 of a compound of Sb, Te, Hg or Tl can be too wide as well as too narrow.", "With spin–orbit coupling a gap in r²SCAN+rVV10 is usually too narrow, so it needn't be nearer the real one than the gap without."], "caution": "Some of these results are doubtful; see the notes after them.", "values": {"formation_energy_eV_per_atom": -0.117, "energy_above_hull_meV_per_atom": 125, "cohesive_energy_eV_per_atom": 3.18, "band_gap_eV": 0.75, "gap_is_direct": true, "least_direct_gap_eV": 0.75, "density_g_per_cm3": 5.32, "volume_Å3_per_atom": 35.96, "magnetic_order": "none", "formation_energy_with_spin_orbit_eV_per_atom": -0.107, "band_gap_with_spin_orbit_eV": 0.57, "least_direct_gap_with_spin_orbit_eV": 0.57, "dimensions_of_bonding": 3, "is_polar": true, "nearest_neighbours_Å": {"Si–Te": 2.47, "Sn–Te": 2.88}, "neighbours": {"Sn1": "3 Te (1 at 2.90, 1 at 2.95 and 1 at 3.00 Å) [SnTe₃ trigonal pyramid]", "Sn2 and Sn4": "5 Te at 2.88 to 3.52 Å", "Sn3": "6 Te at 3.00 to 3.56 Å", "Si": "4 Te at 2.47 to 2.57 Å [SiTe₄ tetrahedron, angles 104 to 121°]", "Te1": "4 Sn at 2.95 to 3.13 Å", "Te2 and Te6": "1 Si at 2.51 to 2.57 Å and 3 Sn at 3.00 to 3.52 Å", "Te3": "4 Sn at 2.90 to 3.29 Å", "Te4": "1 Si at 2.47 Å and 2 Sn at 2.88 and 3.56 Å", "Te5": "1 Si at 2.50 Å and 3 Sn (1 at 3.00, 1 at 3.04 and 1 at 3.50 Å)"}, "shortest_distances_of_other_pairs_Å": {"Sn–Si": 3.77, "Sn–Sn": 3.78}, "lowest_mixture_of_other_formulas": [{"formula": "SnTe", "space_group": "Fm-3m", "share_of_atoms": 0.545, "formation_energy_eV_per_atom": -0.283, "structure_is_from": "the Materials Project"}, {"formula": "SnSiTe3", "space_group": "P-31m", "share_of_atoms": 0.455, "formation_energy_eV_per_atom": -0.191, "structure_is_from": "OQMD"}], "energy_above_that_mixture_meV_per_atom": 125}, "structure": {"cell": {"a": 18.195, "b": 7.406, "c": 13.679, "beta": 120.86}, "sites": [["Sn", "4a", 0, 0.1056, 0], ["Sn", "4a", 0.0014, 0.3537, 0.2703], ["Sn", "4a", 0.179, 0.1315, 0.7968], ["Sn", "4a", 0.322, 0.287, 0.2002], ["Si", "4a", 0.2514, 0.2435, 0.5826], ["Te", "4a", 0.0212, 0.2454, 0.8137], ["Te", "4a", 0.0916, 0.2422, 0.5199], ["Te", "4a", 0.1445, 0.2491, 0.2073], ["Te", "4a", 0.2779, 0.5111, 0.4974], ["Te", "4a", 0.3149, 0.0116, 0.0304], ["Te", "4a", 0.343, 0.2648, 0.7957]], "relaxed_in": "r²SCAN+rVV10", "before_relaxation": {"source": "a calculated one from the Alexandria database", "space_group": "Cc", "cell": {"a": 17.617, "b": 7.811, "c": 14.555, "beta": 122.26}, "sites": [["Sn", "4a", 0, 0.0657, 0], ["Sn", "4a", 0.0487, 0.3988, 0.3182], ["Sn", "4a", 0.1911, 0.1421, 0.8032], ["Sn", "4a", 0.3215, 0.3215, 0.1832], ["Si", "4a", 0.2681, 0.2246, 0.5895], ["Te", "4a", 0.0292, 0.2122, 0.8306], ["Te", "4a", 0.1046, 0.2597, 0.5408], ["Te", "4a", 0.151, 0.2045, 0.2067], ["Te", "4a", 0.2791, 0.4732, 0.4861], ["Te", "4a", 0.3225, 0.0372, 0.0386], ["Te", "4a", 0.3693, 0.2484, 0.7933]]}}, "notes_on_the_results": {"notes": ["DFT reaches this structure both by itself and after a learned potential has taken the relaxation's first steps. No distortion of lower symmetry was looked for, except any that an order of spins or orbitals brings, so the crystal may be unstable against one.", "The crystal's relaxation moved far from the starting structure.", "Through its 3 to 6 Te, each Sn shares edges with 1 to 2 Sn and 0 to 1 Si, and corners with 6 to 10 Sn (Sn–Te–Sn 77 to 176°) and 1 to 2 Si. Through its 4 Te, Si shares edges with 3 Sn, and corners with 5 Sn.", "No moments survive from a start with parallel spins.", "The band gap is direct, at a point near k = (0.56, 0, −0.22). Here k is in the reciprocal axes of the conventional cell.", "Its band edges weren't searched for again with spin–orbit coupling, so its gap with that may be too wide."], "on_the_method": {"known_error": "On compounds with a large volume per atom in our tests, it missed measured formation enthalpies by 0.06 eV per atom and volumes by 1.7% on average. Its competing phases and elements may have used any of our builds. Put on one zero, their energies agreed within 0.13 meV per atom in nine of ten, but about one magnetic run in fifty ended in another state."}}, "run_times": {"relaxation_and_ground_state": ["The learned potential PET-MAD, first guess at the structure, which DFT may not use (22 atoms): 14 s on 4 vCPUs (AMD EPYC).", "r²SCAN+rVV10 single point, 3 runs (22 atoms): from 23 s to 26 s (both of those: 12 k-points, spin-polarised) on 16 vCPUs (Intel Xeon), summing to 74 s.", "r²SCAN+rVV10 relaxation, 4 runs (22 atoms): from 18 s (12 k-points, 2 steps) to 72 s (24 k-points, 10 steps) on 16 vCPUs, summing to 2.8 min.", "r²SCAN+rVV10 single point with band energies, 2 runs (22 atoms, 30 k-points): 41 s (bands at 20 k-points) and 59 s (bands at 84 k-points) on 16 vCPUs.", "r²SCAN+rVV10+SOC single point with band energies (22 atoms, 24 k-points, bands at 13 k-points): 51 s on 16 vCPUs (AMD EPYC).", "Together these used 1.8 vCPU-hours."]}}